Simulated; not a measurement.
{"formula": "LiLa2Te4", "space_group": "P2_1/m", "property": "electric field gradients and quadrupole couplings", "method": {"name": "r²SCAN+rVV10", "program": "dft", "known_error": "In our tests on 74 crystals, 83 quadrupole couplings of various elements lay typically 10% from the measured ones, and within 25% four times in five, though small ones can be far off."}, "notes": ["The gradients are for atoms at rest. Vzz is the tensor's principal value of largest size. A coupling is the size of eQVzz/h, for the isotope's tabulated quadrupole moment Q (Stone, IAEA, INDC(NDS)-0833, 2021). A site's number counts its element's sites in the structure's order.", "Spin–orbit coupling is left out, which can move the gradients at and beside Te. In our tests it moved some heavy elements' by next to nothing, and Bi's in Bi₂Se₃ by over half."], "caution": "Some of these results are doubtful; see the notes after them.", "values": {"sites": {"Li": {"Vzz_1e21_V_per_m2": 0.06, "asymmetry": 0.44, "isotope": "7Li", "quadrupole_coupling_size_MHz": 0.059, "highest_NQR_line_MHz": 0.03}, "La1": {"Vzz_1e21_V_per_m2": -2.98, "asymmetry": 0.32, "Vzz_axis": "at 23° to its shortest bond (to Te)", "isotope": "139La", "quadrupole_coupling_size_MHz": 14.8, "highest_NQR_line_MHz": 3.14}, "La2": {"Vzz_1e21_V_per_m2": -2.71, "asymmetry": 0.03, "Vzz_axis": "at 22° to its shortest bond (to Te)", "isotope": "139La", "quadrupole_coupling_size_MHz": 13.5, "highest_NQR_line_MHz": 2.89}, "Te1": {"Vzz_1e21_V_per_m2": -4.56, "asymmetry": 0.52}, "Te2": {"Vzz_1e21_V_per_m2": -2.99, "asymmetry": 0.97}, "Te3": {"Vzz_1e21_V_per_m2": 31.0, "asymmetry": 0.09}}}, "structure": {"cell": {"a": 7.718, "b": 6.406, "c": 9.11, "beta": 107.19}, "sites": [["Li", "2e", 0.2309, 0.25, 0.1825], ["La", "2e", 0.7584, 0.25, 0.0657], ["La", "2e", 0.7626, 0.25, 0.5643], ["Te", "2e", 0.0681, 0.25, 0.8878], ["Te", "2e", 0.0708, 0.25, 0.397], ["Te", "4f", 0.485, 0.0067, 0.746]], "relaxed_in": "r²SCAN+rVV10", "starting_structure": "a calculated one from the Alexandria database"}, "ground_state": {"method": "r²SCAN+rVV10", "program": "dft", "energy_above_hull_meV_per_atom": 59, "magnetic_order": "none"}, "notes_on_the_results": {"notes": ["At Li, Te1, Te2 and Te3, a coarser mesh of k-points may change the gradient by up to a quarter, or by 0.04 × 10²¹ V/m² where it is small.", "Where the asymmetry is near 1, Vzz's sign and axis say little."]}, "run_times": {"this_property": ["r²SCAN+rVV10 single point with electric field gradients, 2 runs (14 atoms): 12 s (200 k-points) and 19 s (420 k-points) on 16 vCPUs (AMD EPYC)."]}}